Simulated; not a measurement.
{"material": "A free film of rock salt (Fm-3m) MgO with (210) faces, 16 layers of cations thick, in a 2×1 cell, at its crystal's own lattice, with 4 × (H2O taken up) on each face of the cell", "series": ["A free film of rock salt (Fm-3m) MgO with (210) faces, 16 layers of cations thick, in a 2×1 cell, at its crystal's own lattice, with n × (H2O taken up) on each face of the cell. What changes is the number n.", "A free film of rock salt (Fm-3m) MgO with (210) faces, 16 layers of cations thick, in a 2×1 cell, at its crystal's own lattice, with both faces ended alike. What changes is the ending."], "method": "Plane-wave PAW DFT in VASP 6.6.1, with static nuclei and a 600 eV cutoff, on a neutral periodic film of Mg32O40H16 with 14 Å of vacuum and a dipole correction. It was cut from the crystal's r²SCAN+rVV10 structure (indexed on a cell of 4.187, 4.187 and 4.187 Å at 90.0°, 90.0° and 90.0°), with a face of 8.374 × 5.128 Å at 65.9°. Energies are on a 1×4 k-mesh that is shifted off Γ. Levels are on a 2×4 one with Γ, which can miss a band's edge, and so are HSE06's energies, as differences from r²SCAN+rVV10's. One-shot HSE06 is HSE06's energy and levels on r²SCAN+rVV10's orbitals, without self-consistency. There is no vibrational energy, substrate or electrode. The learned potential PET-MAD, with an electrostatic term of ours, relaxed 723 arrangements of a face on 1 cut of the crystal, with the inside held, and then 48 whole films. With its steps, r²SCAN+rVV10 relaxed 3 structures, and this is the lowest that keeps the phase. The others ended +0.09 and +0.12 eV from it. No larger cell was searched, and no other phase unless the film fell into it. Its cations were cut only as they can be in the face's smallest cell. Every atom was free, with no symmetry. The other functionals' values are single points on that structure and on its crystal's. By our own marks, a film keeps its phase if at most a twentieth of its middle layers' bonds break, as few are new, and as vectors they lie within 0.35 Å of the crystal's on average. A bond that moves by over 1.2 Å counts as broken.", "known_errors": ["r²SCAN+rVV10's adsorption energies of water, with no vibrations, against 10 heats measured on oxides' powders: 39% off on average (our mark is 25%), and 10 are too large in size; the changes between them are 59% off (mark 50%), and 26 of 33 go the right way. This missed our marks.", "r²SCAN+rVV10's adsorption energies of water and ammonia, with no vibrations, against 6 from thermal desorption off single faces of TiO2 and MgO: 24% off on average (our mark is 25%), and 5 are too large in size; the changes between them are 40% off (mark 50%), and 6 of 6 go the right way. This met our marks.", "r²SCAN+rVV10's surface energies with water, against 7 measured on powders: 62% off on average (our mark is 25%), and 0 are too large in size; the changes between them are 92% off (mark 50%), and 13 of 17 go the right way. This missed our marks.", "The crystals' ionisation energies in HSE06, one-shot or self-consistent, against 9 from photoemission on oxides and GaN: 7% off on average (our mark is 10%), and 3 are too large in size; the changes between them are 71% off (mark 50%), and 24 of 27 go the right way. This missed our marks.", "A search with twice the effort, from another seed, found a lower form, by over 0.02 J/m², in 3 of 34 films with an ending or moved ions that keep their phase. The largest gain was 0.09 J/m², or 8% of their mean surface energy.", "The records give the forms so found, but a film with no such start may have missed as much.", "With hydrogen on the faces, the levels depend on which of several nearly tied arrangements is lowest. In 33 of our first 94 watered films with several forms, those within 0.1 eV of each other differed by over 0.5 eV in the vacuum's step, and by up to 1.9 eV, or 30% of an ionisation energy.", "In PBEsol, Quantum ESPRESSO's energies for each area differ from VASP's by 1.1% on average, in 82 of our bare films.", "On average over the 12 of our bare MgO films that had both, one-shot HSE06 differs from self-consistent HSE06 by 0.3% in the energy for each area, +0.18 eV (+3.1%) in the ionisation energy and +0.05 eV (+1.3%) in the gap."], "thickness_at_the_crystal's_density_nm": 1.5, "r²SCAN+rVV10_phase": "Of the 120 bonds that its middle has as cut, it has broken 0, and it has made 0 new. As vectors they lie 0.01 Å from the crystal's. The coordination there is 6.0. So it keeps its phase.", "energies": {"about": "The film's energy over that of its crystal and the gases, for the area of its two faces, so it's their mean. The cell takes up 8 H2O, as free molecules at 0 K.", "surface_energy_J_per_m2": {"r²SCAN+rVV10": -0.616, "r²SCAN": -0.598, "PBEsol": -0.611, "LDA": -1.002, "one-shot HSE06": -0.421}, "the_compound's_usual_phase": "rock salt (Fm-3m)", "the_film's_energy_over_that_phase's_crystal_and_the_gases_meV_per_cation": {"r²SCAN+rVV10": -94.2, "r²SCAN": -91.5, "PBEsol": -93.4, "LDA": -153.2, "one-shot HSE06": -64.4}, "coverage": "10.20 × (H2O taken up) per nm²", "energy_of_the_change_from_the_bare_film_eV": {"for": "each (H2O taken up)", "r²SCAN+rVV10": -1.637, "r²SCAN": -1.507, "PBEsol": -1.443, "LDA": -1.798, "one-shot HSE06": -1.321, "methods_agree_on_the_sign": "yes"}}, "r²SCAN+rVV10_stress": {"about": "The film's stress beyond its crystal's, as the mean of its two faces. It's positive where a face would shrink, and x is along the cell's first axis.", "surface_stress_N_per_m": {"xx": 0.27, "yy": 0.18, "xy": -0.02}}, "levels_eV": {"the_top's_vacuum_over_the_bottom's": {"r²SCAN+rVV10": 0.0, "r²SCAN": 0.0, "PBEsol": 0.0, "LDA": 0.0}, "about_the_edges": "Against the vacuum beside each face. The film's own edges are its last filled and first empty levels, wherever in the film they lie. The crystal's edges are those of the bulk, placed by the mean potential at the middle layers' cations, so they leave out surface states and confinement.", "the_film's_own_edges": {"r²SCAN+rVV10": {"top": {"ionisation_energy": 4.14, "electron_affinity": 0.66}, "bottom": {"ionisation_energy": 4.15, "electron_affinity": 0.66}, "gap": 3.49}, "one-shot HSE06": {"top": {"ionisation_energy": 4.93, "electron_affinity": 0.71}, "bottom": {"ionisation_energy": 4.93, "electron_affinity": 0.71}, "gap": 4.22}}, "the_crystal's_edges": {"r²SCAN+rVV10": {"top": {"ionisation_energy": 4.13, "electron_affinity": -1.62}, "bottom": {"ionisation_energy": 4.13, "electron_affinity": -1.61}, "gap": 5.75}, "one-shot HSE06": {"top": {"ionisation_energy": 4.91, "electron_affinity": -1.69}, "bottom": {"ionisation_energy": 4.91, "electron_affinity": -1.69}, "gap": 6.6}}, "change_in_the_crystal's_ionisation_energy_from_the_bare_film_as_the_faces'_mean": {"r²SCAN+rVV10": -1.48, "one-shot HSE06": -1.48, "methods_agree_on_the_sign": "yes"}}, "r²SCAN+rVV10_structure": {"about": "Coordinations are Hoppe's effective ones, with their weighted bond lengths. An anion's charge is Bader's, with its hydrogens'. A face's anions are those down to 1.2 Å under its outer layer of cations.", "space_group_within_0.05_A": "P-1", "its_cut_leaves_two_like_faces": true, "the_crystal": {"coordination": 6.0, "bond_A": 2.093, "bader_charge_e": 1.67, "anions": ["2 O on 6 cations at 2.09 Å, -1.67 e"]}, "layers_of_cations_from_the_top": {"coordination": [5.9, 5.9, 6.0, 6.0, 6.0, 6.0, 6.0, 6.0, 6.0, 6.0, 6.0, 6.0, 6.0, 6.0, 5.9, 5.9], "bond_A": [2.084, 2.098, 2.088, 2.083, 2.099, 2.094, 2.092, 2.094, 2.094, 2.092, 2.094, 2.099, 2.083, 2.088, 2.098, 2.084], "bader_charge_e": [1.68, 1.68, 1.67, 1.67, 1.67, 1.67, 1.67, 1.67, 1.67, 1.67, 1.67, 1.67, 1.67, 1.67, 1.68, 1.68]}, "spacings_between_them_A": [0.911, 0.979, 0.921, 0.938, 0.933, 0.941, 0.934, 0.938, 0.934, 0.94, 0.933, 0.937, 0.921, 0.979, 0.911], "their_changes_from_the_crystal's_percent": [-2.7, 4.5, -1.6, 0.2, -0.4, 0.5, -0.3, 0.2, -0.3, 0.5, -0.3, 0.1, -1.6, 4.6, -2.7], "each_face's_anions_and_any_foreign_ones_inside": {"top": ["2 O on 5 cations at 2.06 Å, -1.64 e", "2 OH on 2 cations at 2.10 Å, -0.81 e", "2 OH on 4 cations at 2.11 Å, -0.86 e", "2 OH2 on 1 cation at 2.17 Å, -0.06 e"], "bottom": ["2 O on 5 cations at 2.06 Å, -1.64 e", "2 OH on 2 cations at 2.10 Å, -0.81 e", "2 OH on 4 cations at 2.11 Å, -0.86 e", "2 OH2 on 1 cation at 2.17 Å, -0.06 e"]}, "cell_A": [[8.374, 0.0, 0.0], [2.093, 4.681, 0.0], [0.0, 0.0, 33.2]], "fractional_positions": {"H": "0.2928 0.6103 0.7896; 0.7927 0.6102 0.7896; 0.1831 0.8392 0.7563; 0.6831 0.8391 0.7563; 0.9312 0.9606 0.7546; 0.4312 0.9605 0.7546; 0.1744 0.2742 0.7321; 0.6744 0.2741 0.7321; 0.8748 0.5279 0.2679; 0.3748 0.5278 0.2679; 0.1180 0.8410 0.2454; 0.6180 0.8409 0.2454; 0.3660 0.9622 0.2437; 0.8661 0.9625 0.2437; 0.7564 0.1918 0.2104; 0.2565 0.1910 0.2104", "O": "0.3071 0.6955 0.7648; 0.8071 0.6955 0.7648; 0.0024 0.0393 0.7404; 0.5024 0.0393 0.7404; 0.1455 0.4120 0.7106; 0.6455 0.4120 0.7106; 0.3002 0.7993 0.6815; 0.8002 0.7993 0.6815; 0.9482 0.2053 0.6558; 0.4482 0.2053 0.6558; 0.5999 0.5998 0.6274; 0.0999 0.5998 0.6274; 0.2493 0.0015 0.5983; 0.7493 0.0015 0.5983; 0.8997 0.4003 0.5706; 0.3997 0.4003 0.5706; 0.5496 0.8004 0.5423; 0.0496 0.8004 0.5423; 0.1996 0.2008 0.5140; 0.6996 0.2008 0.5140; 0.8496 0.6005 0.4859; 0.3496 0.6005 0.4859; 0.4996 0.0009 0.4577; 0.9996 0.0009 0.4577; 0.1496 0.4010 0.4294; 0.6496 0.4010 0.4294; 0.2999 0.7999 0.4017; 0.7999 0.7999 0.4017; 0.9494 0.2016 0.3726; 0.4494 0.2016 0.3726; 0.1011 0.5961 0.3442; 0.6011 0.5961 0.3442; 0.2491 0.0021 0.3185; 0.7491 0.0021 0.3185; 0.9037 0.3895 0.2894; 0.4037 0.3895 0.2894; 0.5468 0.7621 0.2596; 0.0468 0.7622 0.2596; 0.7421 0.1062 0.2351; 0.2420 0.1058 0.2351", "Mg": "0.3911 0.4302 0.7116; 0.8911 0.4302 0.7116; 0.0443 0.8216 0.6841; 0.5443 0.8216 0.6841; 0.2011 0.1935 0.6547; 0.7011 0.1935 0.6547; 0.3496 0.6009 0.6269; 0.8496 0.6009 0.6269; 0.9998 0.9997 0.5987; 0.4998 0.9997 0.5987; 0.1495 0.4009 0.5706; 0.6495 0.4009 0.5706; 0.2996 0.8006 0.5422; 0.7996 0.8006 0.5422; 0.9496 0.2008 0.5141; 0.4496 0.2008 0.5141; 0.5996 0.6005 0.4859; 0.0996 0.6005 0.4859; 0.2496 0.0007 0.4577; 0.7496 0.0007 0.4577; 0.8997 0.4003 0.4294; 0.3997 0.4003 0.4294; 0.5495 0.8016 0.4013; 0.0495 0.8016 0.4013; 0.1996 0.2005 0.3731; 0.6996 0.2005 0.3731; 0.8481 0.6080 0.3454; 0.3481 0.6080 0.3454; 0.0049 0.9799 0.3159; 0.5049 0.9799 0.3159; 0.1581 0.3711 0.2884; 0.6582 0.3711 0.2884"}}, "run_times": ["a crystal's r²SCAN+rVV10 relaxation in VASP, with steps from PET-MAD (2 atoms): 89 s on 8 vCPUs (AMD EPYC).", "a search of the faces with the learned potential PET-MAD, 5 runs (32 to 88 atoms): 86 to 502 s each on 16 vCPUs (AMD EPYC, Intel Xeon).", "a film's r²SCAN+rVV10 relaxation in VASP, with steps from PET-MAD (32 atoms): 383 s on 16 vCPUs (AMD EPYC).", "a film's r²SCAN+rVV10 relaxation in VASP, with steps from PET-MAD, 3 runs (88 atoms): 494 to 803 s each on 32 vCPUs (AMD EPYC, Intel Xeon).", "relaxations with the learned potential PET-MAD (88 atoms): 35 s on 8 vCPUs (Intel Xeon).", "a film's single points in VASP, in r²SCAN+rVV10, r²SCAN, PBEsol and the LDA, with Bader's charges by critic2 (88 atoms): 1,081 s on 32 vCPUs (AMD EPYC).", "a film's one-shot HSE06 single point in VASP, after one in r²SCAN+rVV10 (88 atoms): 995 s on 32 vCPUs (AMD EPYC).", "a crystal's single points in VASP, in r²SCAN+rVV10, r²SCAN, PBEsol and the LDA, with Bader's charges by critic2, 3 runs (2 to 4 atoms): 107 to 153 s each on 8 vCPUs (AMD EPYC).", "a crystal's one-shot HSE06 single point in VASP, after one in r²SCAN+rVV10, 3 runs (2 to 4 atoms): 71 to 126 s each on 8 vCPUs (AMD EPYC).", "a film's single points in VASP, in r²SCAN+rVV10, r²SCAN, PBEsol and the LDA, with Bader's charges by critic2 (32 atoms): 385 s on 16 vCPUs (AMD EPYC).", "a film's one-shot HSE06 single point in VASP, after one in r²SCAN+rVV10 (32 atoms): 362 s on 16 vCPUs (Intel Xeon).", "a molecule's r²SCAN+rVV10 relaxation in VASP, and its single points in the other functionals (3 atoms): 457 s on 16 vCPUs (AMD EPYC)."]}